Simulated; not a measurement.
{"formula": "Tl2YP2S7", "space_group": "C2/c", "property": "relaxed structure and formation energy", "method": {"name": "r²SCAN+rVV10", "program": "our DFT code"}, "notes": ["A learned potential took the relaxation's first steps, and DFT finished it. No distortion of lower symmetry was looked for, except any that an order of spins or orbitals brings, so the crystal may be unstable against one.", "The values with spin–orbit coupling rest on a further run, with no atom moved. All the others leave it out. In our tests on six compounds, our DFT code and VASP differed by 0.01 eV per atom on average in the coupling's effect on the formation energy.", "The hull is built from a list of measured and predicted phases of these elements, in the same method. Most of those were relaxed by a learned potential and then loosely by DFT, which in a few left the potential's cell as it was.", "In our tests the cohesive energies of 22 transition metals missed by 0.4 eV per atom on average, and a compound carries its elements' errors in proportion.", "Without spin–orbit coupling, which lowers free atoms of Tl, Pb, Bi and Po, the cohesive energy is too high.", "A label such as Tl1 counts that element's sites, in the structure's order.", "The gap in r²SCAN+rVV10 is typically 20 to 30% too narrow, by our tests."], "caution": "Some of these results are doubtful; see the notes after them.", "values": {"formation_energy_eV_per_atom": -0.893, "energy_above_hull_meV_per_atom": 0, "cohesive_energy_eV_per_atom": 4.03, "band_gap_eV": 2.45, "gap_is_direct": false, "least_direct_gap_eV": 2.47, "density_g_per_cm3": 4.38, "volume_Å3_per_atom": 24.78, "magnetic_order": "none", "formation_energy_with_spin_orbit_eV_per_atom": -0.865, "band_gap_with_spin_orbit_eV": 2.39, "least_direct_gap_with_spin_orbit_eV": 2.41, "dimensions_of_bonding": 3, "is_polar": false, "nearest_neighbours_Å": {"P–S": 2.0, "Y–S": 2.77, "Tl–S": 3.09}, "neighbours": {"Tl1": "9 S at 3.21 to 3.51 Å [1 more S at 4.08 Å]", "Tl2": "8 S at 3.09 to 3.69 Å [1 more S at 3.96 Å]", "Y": "8 S (7 at 2.77 to 2.98 and 1 at 3.62 Å) [1 more S at 4.12 Å]", "P1": "3 S (1 at 2.00 and 2 at 2.03 Å) and 1 P at 2.21 Å", "P2": "4 S (1 at 2.03, 2 at 2.04 and 1 at 2.06 Å)", "S1": "1 P at 2.00 Å, 3 Tl (1 at 3.09, 1 at 3.30 and 1 at 3.37 Å) and 1 Y at 3.62 Å", "S2 and S5": "1 P at 2.03 to 2.04 Å, 1 Y at 2.77 to 2.82 Å and 2 Tl at 3.21 to 3.46 Å", "S3, S4 and S7": "1 P at 2.03 to 2.04 Å, 1 Y at 2.79 to 2.82 Å and 3 Tl at 3.17 to 3.69 Å", "S6": "1 P at 2.06 Å, 2 Y at 2.83 and 2.98 Å and 1 Tl at 3.30 Å"}, "shortest_distances_of_other_pairs_Å": {"Y–P": 3.36, "Tl–P": 3.53}, "lowest_mixture_of_other_formulas": [{"formula": "Tl3YP2S8", "space_group": "P2_1", "share_of_atoms": 0.583, "formation_energy_eV_per_atom": -0.845, "structure_is_by_analogy": true}, {"formula": "TlYP2S6", "space_group": "P2_1", "share_of_atoms": 0.417, "formation_energy_eV_per_atom": -0.945, "structure_is_by_analogy": true}], "energy_above_that_mixture_meV_per_atom": -7}, "structure": {"cell": {"a": 22.767, "b": 6.635, "c": 18.427, "beta": 121.26}, "sites": [["Tl", "8f", 0.0112, 0.0338, 0.3797], ["Tl", "8f", 0.1825, 0.4867, 0.5251], ["Y", "8f", 0.1589, 0.4503, 0.7389], ["P", "8f", 0.0502, 0.468, 0.8104], ["P", "8f", 0.1653, 0.0113, 0.1378], ["S", "8f", 0.026, 0.4716, 0.9002], ["S", "8f", 0.0994, 0.2153, 0.8077], ["S", "8f", 0.0997, 0.2273, 0.5868], ["S", "8f", 0.1023, 0.2879, 0.3067], ["S", "8f", 0.1066, 0.265, 0.1063], ["S", "8f", 0.2221, 0.042, 0.7667], ["S", "8f", 0.231, 0.0234, 0.0941]], "relaxed_in": "r²SCAN+rVV10", "before_relaxation": {"source": "a calculated one from the Materials Project", "space_group": "C2/c", "cell": {"a": 23.096, "b": 6.742, "c": 18.923, "beta": 120.62}, "sites": [["Tl", "8f", 0.0117, 0.0276, 0.3802], ["Tl", "8f", 0.1821, 0.4907, 0.5262], ["Y", "8f", 0.1593, 0.4564, 0.7386], ["P", "8f", 0.05, 0.4734, 0.8089], ["P", "8f", 0.1667, 0.0048, 0.1402], ["S", "8f", 0.0274, 0.4771, 0.898], ["S", "8f", 0.0991, 0.224, 0.8055], ["S", "8f", 0.1019, 0.2322, 0.5901], ["S", "8f", 0.102, 0.2863, 0.3047], ["S", "8f", 0.1088, 0.2567, 0.1098], ["S", "8f", 0.2222, 0.0543, 0.7652], ["S", "8f", 0.2328, 0.0197, 0.0992]]}}, "notes_on_the_results": {"notes": ["Its formula gives only the ratio of its atoms. Judged by their distances, some form P2S6 groups.", "Through its 9 S, Tl1 shares faces with 2 Tl and 2 Y, edges with 1 Tl and 3 P, and corners with 6 Tl, 3 Y and 3 P. Through its 8 S, Tl2 shares faces with 1 Tl and 1 Y, edges with 2 Tl, 2 Y and 3 P, and corners with 6 Tl, 2 Y and 2 P. Through its 8 S, Y shares faces with 3 Tl, edges with 2 Tl and 3 P, and corners with 5 Tl, 2 Y and 2 P. Through its 3 S, P1 shares edges with 3 Tl and 1 Y, and corners with 2 Tl and 1 Y. Through its 4 S, P2 shares edges with 3 Tl and 2 Y, and corners with 3 Tl and 1 Y.", "The formation energy is relative to hcp Tl, hcp Y (ferromagnetic in r²SCAN+rVV10, unlike the real metal; the moments lower that metal by about 40 meV per Y atom), black P (measured enthalpies usually start from red P or else from white P, which lies higher) and orthorhombic S₈.", "Learned potentials relaxed some other structures of this formula and put them higher, and DFT didn't calculate them, so one may still be lower. The nearest is in space group C2/m, and is estimated to lie about 5 meV per atom higher.", "The relaxed crystal is itself among the listed phases, one from the Materials Project, and the Materials Project or the COD lists a sample in its space group.", "No moments survive from a start with parallel spins.", "The band gap is indirect, from a point near k = (0.56, 0, 0.11) to a point near k = (0.27, 0, 0.18). At their nearest, the two edges' k-points lie 0.08 Å⁻¹ apart. The least direct gap lies at a point near k = (0.49, 0, 0.13). Here k is in the reciprocal axes of the conventional cell."], "on_the_method": {"known_error": "On compounds with a large volume per atom in our tests, it missed measured formation enthalpies by 0.06 eV per atom and volumes by 1.7% on average. Its competing phases and elements may have used any of our builds. Put on one zero, their energies agreed within 0.13 meV per atom in nine of ten, but about one magnetic run in fifty ended in another state."}}, "run_times": {"relaxation_and_ground_state": ["The learned potential PET-MAD, first guess at the structure, which DFT may not use (48 atoms): 15 s on 4 vCPUs (AMD EPYC).", "Our DFT code, r²SCAN+rVV10 single point, 2 runs (48 atoms): 8 s (9 k-points) and 21 s (10 k-points, spin-polarised) on 16 vCPUs (AMD EPYC).", "Our DFT code, r²SCAN+rVV10 relaxation, 2 runs (48 atoms): 22 s (36 k-points, 2 steps) and 43 s (10 k-points, 10 steps) on 16 vCPUs (AMD EPYC).", "Our DFT code, r²SCAN+rVV10 single point with band energies, 4 runs (48 atoms, 10 k-points): from 16 s (bands at 10 k-points) to 38 s (bands at 39 k-points) on 16 vCPUs (AMD EPYC), summing to 1.9 min.", "Our DFT code, r²SCAN+rVV10+SOC single point with band energies (48 atoms, 9 k-points, bands at 13 k-points): 64 s on 16 vCPUs (AMD EPYC).", "Together these used 73 vCPU-minutes."]}}